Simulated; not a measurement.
{"formula": "Sc2NiAl", "space_group": "P4/mmm", "property": "optical response and colour of a metal", "method": {"name": "r²SCAN", "program": "dft", "known_error": "In our tests on 21 metals, its reflectance near 633 nm missed the measured one by 4 percentage points in the median, but by 19 to 28 in copper, TiN and AuAl₂, and in an earlier test by 38 in VN."}, "notes": ["The spectrum is that of independent particles, without local fields or spin–orbit coupling. The free electrons' damping isn't calculated, but taken as 0.1 eV. The transitions between bands are smeared by 0.1 eV, and their lifetimes, which would smooth peaks and dips, are left out.", "A reflectance is a flat surface's at normal incidence, and the colour is that of its mirror reflection in daylight. They and ε are means over polarisations. The film is free-standing and has that mean ε, and the sunlight is AM1.5G. The sphere is far smaller than the wavelength, and a value for a range is a mean over photon energy. The dip is the lowest clear local minimum from 390 to 750 nm, and its place is only rough.", "The lowest plasmon is taken as the first energy at which ε₁ rises through zero with an ε₂ under 2, or under 5 if that zero is sharp. The strongest peak of energy loss can lie far higher. Over 8 eV ε₁ often grazes zero, so the plasmon can be many eV wide, and another zero could have counted. Its energy hasn't been tested against measurement."], "structure": {"cell": {"a": 3.229, "c": 6.718}, "sites": [["Sc", "2g", 0, 0, 0.2242], ["Ni", "1c", 0.5, 0.5, 0], ["Al", "1d", 0.5, 0.5, 0.5]], "relaxed_in": "r²SCAN", "starting_structure": "a calculated one from the Alexandria database"}, "values": {"unscreened_plasma_energy_of_free_electrons_eV": 3.86, "least_unscreened_plasma_energy_over_polarisations_eV": 2.62, "polarisation_of_plasmon_and_onset": "across c", "lowest_plasmon_eV": 13.82, "interband_onset_eV": null, "reflectance_percent": {"450 nm": 49, "550 nm": 46, "633 nm": 49, "650 nm": 48}, "permittivity_at_633_nm": {"ε1": 3.0, "ε2": 17}, "dip_in_reflectance": {"wavelength_nm": 720, "reflectance_percent": 43}, "interband_ε2": {"0.5 eV": 49, "0.75 eV": 41, "1 eV": 32, "1.25 eV": 19, "1.5 eV": 15, "2 eV": 17, "3 eV": 14, "5 eV": 9.3}, "colour_CIELAB": {"L*": 74, "a*": 1, "b*": -1, "C*": 2}, "sunlight_absorbed_by_an_opaque_piece_percent": 45, "daylight_through_a_10_nm_film_percent": 28, "width_of_hyperbolic_range_eV": 0.0, "absorption_of_a_small_sphere_in_water_um2_per_um3": {"400 to 700 nm": 15, "700 to 1350 nm": 7.7}, "mean_interband_ε2_from_800_to_2500_nm": 30}, "ground_state": {"method": "r²SCAN", "program": "dft", "energy_above_hull_meV_per_atom": 44, "magnetic_order": "none"}, "notes_on_the_results": {"notes": ["The free electrons' plasma energy is 3.86 eV (4.4 across c and 2.6 along c). The plasmon is given for light polarised across c, where the crystal conducts best. That polarisation's ε₁ first rises through zero at 1.59 eV, but with an ε₂ of 11 that is too damped to count as a plasmon. The lowest zero that is sharp, or has little loss, is the plasmon at 13.82 eV.", "Up to 8 eV, the mean ε₂ of the transitions between bands has a local peak of 7.6 at 6.1 eV. For light polarised across c, the ε₂ of the transitions between bands is already over 1 at 0.3 eV, the lowest energy that is looked at, so no onset is given. A clear window, in which it stays under 1 just above the plasmon, is looked for only where the plasmon lies under 5 eV.", "At 633 nm, by axis, ε is 5.7 + 17i across c and −2.2 + 18i along c. Depending on the polarisation, it reflects 46% across c and 55% along c, a contrast of 8 points by the unrounded values.", "Between 0.5 and 5 eV, a small sphere of it in water absorbs with its most prominent peak at 1.60 eV, where its cross-section for each volume is 12 μm² per μm³ and ε is 0.35 + 11i for the polarisation that absorbs most. By 5 eV that cross-section has risen further, to 58. The sphere's plasmon needs ε₁ near −3.5 and a small ε₂.", "From 2.39 eV to 3.00 eV, ε₁ is negative for one polarisation and positive for another, and that is the widest of several such stretches. But to count as hyperbolic it has to be larger in size than ε₂ in both, and no such range is 0.05 eV wide. Within that stretch it comes nearest at 2.76 eV, where ε is 1.4 + 16i across c and −0.80 + 13i along c."]}, "run_times": {"this_property": ["r²SCAN single point with independent-particle optics (4 atoms, 800 k-points, 400-point k-mesh for the optics, 60 bands, k·p interpolation between the k-points): 31 s on 4 vCPUs (AMD EPYC)."]}}